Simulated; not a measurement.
{"formula": "Pb2MgNpO8", "space_group": "Cmmm", "property": "band gap", "method": {"name": "HSE06, without phonons or spin–orbit coupling", "program": "dft", "known_error": "We have no test on such magnets, and in our tests on four magnetic dioxides of actinides HSE06 missed the measured gap by 0.3 eV on average."}, "notes": ["Whether the gap is direct is judged in the zone of the magnetic cell, which is twice as large as the crystal's primitive cell and folds its bands.", "Spin–orbit coupling, which is left out, splits a partly filled f shell, and may change this gap markedly.", "The remaining notes are on the crystal's structure and ground state.", "A partly filled 5f shell has several states in r²SCAN, and a calculation can end in one that is up to 0.1 eV per atom above the lowest, with another gap and another ranking of the magnetic orders.", "The ground state's moments on neptunium are the spins alone, without the orbital moments that spin–orbit coupling brings. The real moments on neptunium, and their order, may be quite different, or they may vanish.", "r²SCAN puts the filled 5f levels of neptunium too high and the empty ones too low, so the real gap may be much wider than r²SCAN's, as it was by 1.5 to 2 eV in our tests of three dioxides.", "r²SCAN can choose the wrong magnetic order, or give one to a crystal that really has none."], "values": {"band_gap_eV": 2.97, "gap_type": "indirect", "least_direct_gap_eV": 3.02, "band_gap_with_spin_orbit_eV": null}, "structure": {"cell": {"a": 7.081, "b": 7.076, "c": 6.492}, "sites": [["Pb", "4k", 0, 0, 0.2419], ["Mg", "2b", 0.5, 0, 0], ["Np", "2c", 0.5, 0, 0.5], ["O", "4g", 0.2023, 0, 0], ["O", "4h", 0.1933, 0, 0.5], ["O", "8n", 0, 0.3161, 0.2632]], "relaxed_in": "r²SCAN", "starting_structure": "a calculated one from the Alexandria database"}, "ground_state": {"method": "r²SCAN", "program": "dft", "energy_above_hull_meV_per_atom": 35, "band_gap_eV": 1.43, "band_gap_with_spin_orbit_eV": 1.31, "magnetic_order": "antiferromagnetic"}, "notes_on_the_results": {"notes": ["HSE06 with spin–orbit coupling isn't set up here for magnets. The change that the coupling makes in r²SCAN would leave a gap of 2.86 eV, but what it does to this partly filled shell there needn't hold in HSE06."]}, "run_times": {"this_property": ["HSE06 single point with band energies, 2 runs (24 atoms, 24 k-points, bands at 7 k-points, spin-polarised): 7.6 to 9.7 min each on 16 vCPUs (Intel Xeon).", "PBEsol+U single point, 2 runs (24 atoms, 8 k-points, spin-polarised): 26 to 34 s each on 4 vCPUs (Intel Xeon).", "PBEsol+U search for the lowest filling of the orbitals (24 atoms, 8 k-points, spin-polarised, light settings): 18 s on 4 vCPUs (Intel Xeon).", "Together these used 4.7 vCPU-hours."]}}